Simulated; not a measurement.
{"step": "H in the O vacancy → the vacancy + H on a nearby anion, in a cell of charge +1", "site": "a vacancy of O", "place": "0.7 Å into the amorphous Y₂O₃ from interface 1, amorphous Y₂O₃ under amorphous SiO₂", "stack": "amorphous Y₂O₃ on amorphous SiO₂", "series": ["the reactions of one O vacancy (at O57, a vacancy of O) in a stack of amorphous Y₂O₃ on amorphous SiO₂, by the reagent"], "model": "The clean cell has 205 atoms and is 11.0 × 11.0 Å in the plane. It repeats 12 Å of amorphous Y₂O₃ and 13 Å of amorphous SiO₂, with no vacuum. The periodic stack has 12 Å of amorphous Y₂O₃ and 13 Å of amorphous SiO₂, with two abrupt interfaces and no hydrogen. Both glasses were melted and quenched together, with walls to keep their cations from mixing, on the learned potential NEP89, and then annealed on the learned potential PET-MAD, while a restraint kept the layers from polarising along the normal. This one was chosen from 8 that r²SCAN relaxed, by their energies, gaps, built-in fields and odd coordinations. r²SCAN aged it by keeping whichever of 770 local disturbances lowered it, and relaxed its atoms and its period at a fixed area. The disorder of so small a cell leaves a built-in field of about 0.5 V/nm in the amorphous Y₂O₃, in r²SCAN. It is one model of many possible local structures.", "method": "Plane-wave PAW DFT in our DFT code, with waves that fade out about a cutoff of 510 eV and end at 561, the one k-point (¼, ¼, ¼) and 0.01 eV of Gaussian smearing. A model of springs sketched routes for this step, with its possible partners and the sides from which they meet. A learned potential followed those, and proposed 4 routes. The meta-GGA r²SCAN took a single point at each one's top, and relaxed the ends of the lowest 3, with all atoms free in a fixed lattice. It ran a climbing-image nudged elastic band of five inner images on 1 of them. The screened hybrid HSE06 then relaxed that route's ends and band again. The values in the double range-separated hybrid HISS are single points on HSE06's structures. A charge's periodic images are removed by this study's own solution of Komsa and Pasquarello's model for layered dielectrics. A band edge is the bulk's in the same functional, lined up by the potential in its layer. Every functional's start, top and end were solved with a search for lower electronic states. This is one step at one site of one model, and another mechanism can be lower. The energies have no vibrations, tunnelling or temperature.", "known_errors": "Against 10 measured activation energies of H₂'s reaction with dangling bonds and of the H's loss, with zero-point terms, HSE06 was 0.35 eV off on average (16% of their size). That missed our marks, but beat predicting no change between like cases. The others' mean misses were: HISS 0.36 eV (17%), r²SCAN 0.39 eV (18%). At the Si and Ge of a channel, its barriers counted from H₂ in the gas were on average 0.33 eV too low (21%), and its energies to free an H atom 0.48 eV too high (18%). Some of the measured barriers count from H₂ dissolved in the oxide, which could move that first error by 0.1 eV (6%) either way. Those are all in Si, SiGe, SiC or SiO₂, and no other material's, passivant's or step's energy was checked. In 162 cases drawn at random, a wider search from another seed found a top over 0.1 eV lower in r²SCAN for 11, by up to 1.05 eV (65% of its barrier). In 124 cases, VASP's r²SCAN barrier on the same structures differed by 0.01 eV on average (0.9%).", "notes": ["In r²SCAN another route's end, with the products placed otherwise, lies 0.65 eV under this one's, so the barrier from there is that much higher."], "conventions": "The reaction energy is the end's less the start's. Each is this route's own local minimum, with the reactants or the products side by side, and their lowest form can lie well under it. Atoms keep their numbers in the clean stack, but for added ones and the site's own H, which follow those, and z runs across the layers. Each near atom is given in one periodic image, so a bond may cross the cell's edge. An IAO charge is an atom's charge in our DFT code's intrinsic atomic orbitals. This thin cell's gap is wider than the bulk's, so it can hold a carrier on atoms that it would leave in a thick layer.", "bonds_in_HSE06": {"broken": ["Si103–H206"], "formed": ["Y16–O173", "Y32–H206", "O81–H206"]}, "barrier_eV": {"HSE06": 2.73, "HISS": 2.96, "r²SCAN": 2.85}, "reverse_barrier_eV": {"HSE06": 0.8, "HISS": 0.9, "r²SCAN": 0.82}, "reaction_energy_eV": {"HSE06": 1.93, "HISS": 2.05, "r²SCAN": 2.03}, "agreement_of_the_functionals": {"spread_of_the_barrier": "0.23 eV, or 8% of HSE06's barrier", "all_give_the_reaction_energy_one_sign": true}, "paths": {"HSE06": {"distance_along_it_angstrom": [0.0, 0.87, 1.94, 2.71, 3.5, 4.24, 4.98], "uncorrected_energy_eV": [0.0, 0.28, 2.77, 2.32, 2.03, 1.99, 1.94], "lengths_angstrom": {"Y16–O173": [3.04, 3.05, 2.79, 2.74, 2.8, 2.69, 2.64], "Y16–H206": [2.34, 2.25, 2.07, 2.2, 2.34, 2.25, 2.2], "Y32–H206": [4.22, 3.91, 3.23, 2.68, 2.33, 2.34, 2.35], "Y36–H206": [2.72, 2.68, 2.32, 2.28, 2.33, 2.54, 2.82], "O81–H206": [2.98, 2.6, 1.25, 0.99, 0.98, 0.97, 0.98], "Si103–H206": [1.54, 1.53, 2.15, 2.85, 3.47, 3.57, 3.74]}}, "r²SCAN": {"distance_along_it_angstrom": [0.0, 0.61, 1.26, 1.94, 2.7, 3.59, 4.42], "uncorrected_energy_eV": [0.0, 0.11, 1.11, 2.87, 2.42, 2.11, 2.05], "lengths_angstrom": {"Y16–O173": [3.02, 2.98, 2.83, 2.69, 2.65, 2.66, 2.64], "Y16–H206": [2.34, 2.28, 2.14, 2.07, 2.22, 2.26, 2.21], "Y32–H206": [4.27, 4.03, 3.66, 3.19, 2.63, 2.36, 2.36], "Y36–H206": [2.71, 2.64, 2.44, 2.25, 2.29, 2.53, 2.82], "O81–H206": [2.99, 2.77, 2.07, 1.25, 0.99, 0.98, 0.98], "Si103–H206": [1.54, 1.53, 1.69, 2.23, 2.94, 3.54, 3.76]}}}, "hydrogen's_vibrations_in_r²SCAN": {"moving_atoms_with_all_others_held": ["H206"], "harmonic_modes_per_cm": {"start": [907, 1081, 1910], "top": ["1263i", 1087, 1727], "end": [592, 1380, 3241]}, "zero_point_energy_to_add_eV": {"barrier": {"H": -0.067, "D": -0.048}, "reverse_barrier": {"H": -0.149, "D": -0.105}, "reaction_energy": {"H": 0.082, "D": 0.058}}}, "rates": {"about": "Estimates as (kT/h) exp(−barrier/kT), with any zero-point term above, and with no entropy or tunnelling. They are for atoms that already lie as at that end, so the supply of a reactant isn't in them. A barrier under 0.15 eV has none, nor has a path with no top between its ends, or an end that is held or that lies over a dip. The isotope ratio is from the harmonic partition functions of the modes above. An error of 0.1 eV is a factor of 18 at 125 °C, and of 6 at 400 °C.", "forward at 125 °C": {"log10_per_second": {"HSE06": -20.8, "HISS": -23.7, "r²SCAN": -22.3}, "spread_in_decades": 2.9, "rate_over_that_with_D_for_every_moving_H": 1.9}, "forward at 400 °C": {"log10_per_second": {"HSE06": -6.8, "HISS": -8.5, "r²SCAN": -7.7}, "spread_in_decades": 1.7, "rate_over_that_with_D_for_every_moving_H": 1.6}, "reverse at 125 °C": {"log10_per_second": {"HSE06": 4.7, "HISS": 3.4, "r²SCAN": 4.4}, "spread_in_decades": 1.3, "rate_over_that_with_D_for_every_moving_H": 3.9}, "reverse at 400 °C": {"log10_per_second": {"HSE06": 8.3, "HISS": 7.5, "r²SCAN": 8.1}, "spread_in_decades": 0.8, "rate_over_that_with_D_for_every_moving_H": 2.4}}, "electrons_in_HSE06": {"gap of amorphous Y₂O₃, eV": 5.15, "start": {"iao_charges": {"H206": -0.26, "Si103": 1.59, "Y36": 1.23, "Y16": 1.18, "Y5": 1.32, "O81": -0.78}, "localised orbitals over the valence edge of amorphous Y₂O₃": [{"eV": 5.63, "spin": "both", "filling": 0.0, "largest_shares": {"Y16": 0.07, "Y34": 0.06, "H206": 0.06, "Y36": 0.05}}]}, "top": {"iao_charges": {"H206": 0.15, "Si103": 1.19, "Y36": 1.22, "Y16": 1.14, "Y5": 1.32, "O81": -0.76}, "localised orbitals over the valence edge of amorphous Y₂O₃": [{"eV": 0.99, "spin": "both", "filling": 1.0, "largest_shares": {"Si103": 0.24, "H206": 0.23, "O81": 0.17, "O189": 0.11}}, {"eV": 5.62, "spin": "both", "filling": 0.0, "largest_shares": {"Y36": 0.09, "H206": 0.09, "Y5": 0.09, "Si103": 0.07}}]}, "end": {"iao_charges": {"H206": 0.35, "Si103": 1.05, "Y36": 1.21, "Y16": 1.13, "Y5": 1.31, "O81": -0.75}, "localised orbitals over the valence edge of amorphous Y₂O₃": [{"eV": 1.31, "spin": "both", "filling": 1.0, "largest_shares": {"Si103": 0.43, "O189": 0.14, "Y16": 0.08}}, {"eV": 5.46, "spin": "both", "filling": 0.0, "largest_shares": {"Y16": 0.08, "Y5": 0.07, "Si103": 0.06, "Y36": 0.05}}]}}, "ends_in_HSE06": {"start": [{"atom": "H206", "bonds_angstrom": {"Si103": 1.536, "Y16": 2.341}, "bond_angles_degrees": [104.8]}, {"atom": "Si103", "bonds_angstrom": {"H206": 1.536, "O189": 1.579, "O187": 1.592, "O170": 1.613}, "bond_angles_degrees": [101.1, 101.2, 105.9, 110.1, 117.5, 118.2]}, {"atom": "Y36", "bonds_angstrom": {"O200": 2.103, "O79": 2.201, "O81": 2.28, "O95": 2.318, "O149": 2.43}}, {"atom": "Y16", "bonds_angstrom": {"O68": 2.085, "O81": 2.104, "O56": 2.222, "O45": 2.252, "H206": 2.341, "O170": 2.551}}, {"atom": "Y5", "bonds_angstrom": {"O95": 2.176, "O178": 2.256, "O155": 2.275, "O99": 2.297, "O189": 2.392, "O180": 2.415}}, {"atom": "O81", "bonds_angstrom": {"Y16": 2.104, "Y36": 2.28, "Y32": 2.38, "Y7": 2.454}, "bond_angles_degrees": [90.2, 93.3, 100.6, 106.1, 117.9, 149.5]}], "end": [{"atom": "H206", "bonds_angstrom": {"O81": 0.98, "Y16": 2.196, "Y32": 2.35}, "bond_angles_degrees": [83.2, 96.2, 167.5]}, {"atom": "Si103", "bonds_angstrom": {"O189": 1.622, "O187": 1.642, "O170": 1.703}, "bond_angles_degrees": [98.9, 109.3, 111.3]}, {"atom": "Y36", "bonds_angstrom": {"O200": 2.15, "O79": 2.22, "O95": 2.274, "O81": 2.365, "O149": 2.427}}, {"atom": "Y16", "bonds_angstrom": {"O68": 2.124, "O56": 2.155, "H206": 2.196, "O45": 2.321, "O170": 2.374, "O173": 2.639}}, {"atom": "Y5", "bonds_angstrom": {"O95": 2.227, "O178": 2.276, "O99": 2.303, "O155": 2.306, "O189": 2.344, "O180": 2.399}}, {"atom": "O81", "bonds_angstrom": {"H206": 0.98, "Y36": 2.365, "Y7": 2.502}, "bond_angles_degrees": [105.9, 107.4, 145.6]}]}, "near_atoms_in_HSE06_angstrom": {"start": {"H206": [-0.1, -0.6, 0.87], "O81": [0.68, 0.99, -1.53], "Y16": [1.57, 0.97, 0.38], "Si103": [0.27, -1.15, 2.25], "Y36": [-0.29, -1.05, -1.8], "O45": [-0.18, 2.14, 1.19], "O79": [-2.08, 0.23, -1.63], "O140": [-2.43, 0.59, 1.57], "O170": [1.5, -0.18, 2.66], "O189": [0.6, -2.66, 1.9], "Si101": [-1.76, 2.09, 1.4], "O149": [1.88, -2.02, -1.3], "Y32": [-1.19, 2.42, -1.87], "O187": [-0.98, -0.87, 3.19], "O56": [3.5, -0.14, 0.34], "Si119": [-2.5, -0.69, 2.61], "O42": [-2.56, 2.57, 0.07], "O95": [-1.23, -3.1, -1.28], "O68": [2.65, 2.7, -0.02], "O180": [-2.82, -2.01, 1.78], "O87": [0.46, 3.79, -1.07], "Y5": [-1.31, -3.63, 0.83], "O200": [0.33, -1.24, -3.8], "Si130": [2.27, 0.96, 3.58], "Y7": [2.19, 2.75, -2.36], "O173": [3.58, 1.14, 2.65], "O72": [-2.71, -2.02, -3.59], "O186": [2.77, 1.21, -3.82], "Si112": [4.55, 0.47, 1.45]}, "top, those over 0.1 Å from the start": {"H206": [0.0, 0.0, 0.0], "O81": [0.35, 0.63, -1.02], "Y16": [1.68, 1.06, 0.57], "Si103": [0.23, -1.0, 1.89], "Y36": [-0.56, -1.22, -1.89], "O45": [-0.17, 2.25, 1.29], "O79": [-2.19, 0.22, -1.63], "O189": [0.57, -2.57, 1.67], "O149": [1.95, -2.14, -1.37], "Y32": [-1.26, 2.37, -1.79], "O187": [-0.93, -0.86, 3.03], "O95": [-1.26, -3.28, -1.32], "O68": [2.7, 2.77, -0.1], "Y7": [2.3, 2.95, -2.37], "O72": [-2.46, -1.91, -3.42], "O186": [2.72, 1.33, -3.75]}, "end, those over 0.1 Å from the start": {"H206": [0.15, 1.52, -0.66], "O81": [0.66, 1.07, -1.36], "Y16": [1.81, 0.88, 0.62], "Si103": [0.31, -1.15, 1.94], "Y36": [-0.28, -1.09, -1.63], "O45": [-0.11, 2.11, 1.07], "O79": [-2.03, 0.27, -1.75], "O140": [-2.4, 0.59, 1.46], "O170": [1.57, -0.27, 2.68], "Si101": [-1.7, 2.06, 1.31], "Y32": [-1.33, 2.63, -2.12], "O187": [-0.88, -0.87, 3.04], "O56": [3.67, -0.16, 0.33], "Si119": [-2.41, -0.67, 2.55], "O42": [-2.49, 2.59, -0.02], "O200": [0.3, -1.23, -3.7], "O72": [-2.85, -2.12, -3.65], "Si112": [4.66, 0.45, 1.51]}}, "run_times": ["r²SCAN relaxation in our DFT code (205 atoms): 38 s on 16 vCPUs (AMD EPYC).", "r²SCAN single point with a search for lower states in our DFT code, 4 runs (205 atoms): 154 to 354 s each on 16 vCPUs (AMD EPYC, AMD EPYC 9755, AMD EPYC 9R45, Intel Xeon).", "sketches of the reaction's routes from a model of springs: 4 s on 2 vCPUs (Intel Xeon).", "searches for saddles and their ends with a learned potential, and not DFT (205 atoms): 26 s on one shared H100.", "r²SCAN single point in our DFT code, 4 runs (205 atoms): 27 to 37 s each on 16 vCPUs (AMD EPYC).", "r²SCAN relaxation of a reaction's end in our DFT code, 6 runs (205 atoms): 90 to 178 s each on 16 vCPUs (AMD EPYC 9755, Intel Xeon, Intel Xeon 6975P-C).", "r²SCAN elastic band in our DFT code (205 atoms): 861 s on 16 vCPUs (Intel Xeon).", "HSE06 relaxation in our DFT code (205 atoms): 310 s on 16 vCPUs (AMD EPYC).", "HSE06 single point with a search for lower states in our DFT code (205 atoms): 32 s on one H200.", "HSE06 relaxation of a reaction's end in our DFT code, 2 runs (205 atoms): 289 to 712 s each on 16 vCPUs (AMD EPYC 9755, Intel Xeon).", "HSE06 elastic band in our DFT code (205 atoms): 2,716 s on 32 vCPUs (AMD EPYC 9755).", "HSE06 single point with a search for lower states in our DFT code, 3 runs (205 atoms): 32 to 33 s each on one H100.", "HISS single point with a search for lower states in our DFT code, 3 runs (205 atoms): 49 to 51 s each on one H100.", "HISS single point with a search for lower states in our DFT code (205 atoms): 56 s on one H200.", "r²SCAN displacements of hydrogen in our DFT code, 3 runs (205 atoms): 221 to 284 s each on 16 vCPUs (AMD EPYC 9755)."]}